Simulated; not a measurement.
{"film": "amorphous In–Ga–Zn oxide (In:Ga:Zn = 1:2:1)", "defect": "one added H", "method": "Plane-wave PAW DFT in VASP 6.6.1, with the potentials In_d, Ga_d_GW, Zn, O and H, at 450 eV, in a periodic amorphous cell of about 72 metal atoms, made self-consistent at the one k-point (¼, ¼, ¼). Each run begins with a rough one in PBEsol, which in a charged cell gives a BRMIX warning, as it starts from neutral atoms. Every run is a single point at a structure that r²SCAN relaxed in our DFT code, in a cell that a learned potential had quenched. A defect's structure is a minimum from a search about one site. It needn't be the lowest there, nor its charge the stable one. The cell has one defect for about 100 O, and a uniform background cancels any charge. Its O are matched to the perfect film's by the least movement, which also names any vacant site, and a distance from the defect is from the nearest of that site and its H. r²SCAN and LAK are meta-GGAs, and HSE06 is a screened hybrid. A quadrupole coupling, as NMR sees it, is C_Q = eQV_zz/h, where V_zz is the largest principal value in size of the electric field gradient at the nucleus, with the atoms at rest and no spin. η is that tensor's asymmetry, from 0 to 1, and near 1 the sign of C_Q means little. Q is 2.85783 for ²H, −25.58 for ¹⁷O, 772 for ¹¹⁵In, 107 for ⁷¹Ga and 122 for ⁶⁷Zn, in mb (Pyykkö, Mol. Phys. 116, 1328, 2018), the last good to 8%. The cores are frozen, so their polarisation is left out. The atoms described are any H, any hydroxyl's O, the nearest metal to any H on metal and, where electrons are trapped, the nearby metal or pair of metals whose spheres gain most s electrons in r²SCAN. Beside an H, those must also match the metals that hold the electrons in our DFT code. If that leaves no O or no metal, the most changed one is added, which is that within 4 Å whose 1s level the defect moves most, up or down. In, Ga and Zn count as bonded to O within 2.65, 2.35 and 2.5 Å, and to H within 2.45, 2.2 and 2.25, and H to O within 1.3.", "film's_making": "The film is modelled by 8 cubic, periodic and stoichiometric cells of 171 atoms, with no surface and no hydrogen of their own. A learned potential cooled each from a melt, at 10 K/ps from 1,900 to 700 K, at no pressure. r²SCAN relaxed the cells to zero pressure, though a cube keeps a shear stress of about 1 GPa, and aged them: it put a vacancy (neutral, and +2) or a proton at each O, or a hydride beside each metal atom, relaxed, undid that and relaxed again, and kept any form that was over 0.04 eV lower with no O–O or metal–metal bond. A wider search can still find lower ones. A sputtered or ALD film isn't made so, and its structure may differ.", "known_errors": "Against PySCF's r²SCAN with all electrons in 11 small molecules, the gradients at In, Ga and Zn were on average 10 to 12% too small with the usual potentials, and 2 to 4% with semicore ones, which free the next s and p shells. With either they were about 4% too small at O, and 3% too large at H. In four cells of amorphous InGaZnO₄, semicore potentials raised In's by 10%, Ga's by 9% and Zn's by 4%. No value here is corrected for that. In five defects' cells with the usual potentials, a cutoff of 600 eV or four k-points moved an element's in r²SCAN by under 1% on average. No larger cell was tried, and no second code has repeated a film.", "lab_check": "Against seven measured couplings of Zn, Ga and O in crystalline oxides and hydroxides, r²SCAN's median miss was 20%, which misses our bar of 15%, LAK's 20% and HSE06's 18%. r²SCAN's were 20 to 26% too small at three Ga, 43% at the one Zn, and up to 17% too large at three O. With semicore potentials, which we tried afterwards, its median miss was 18%. We found none at In or H, or in a film.", "series": "Quadrupole couplings: added H atoms in amorphous In–Ga–Zn oxide (In:Ga:Zn = 1:2:1)", "cell": {"name": "cell 2, site 124", "atoms_with_no_defect": "In18 Ga36 Zn18 O99", "side_Å": 12.88, "film's_density_g/cm³": 5.66}, "charge": "−1", "hydrogen_is": "a hydroxyl", "atoms_within_4_Å_of_the_defect_or_described_below,_by_their_numbers_in_this_cell,_xyz_in_Å": "H 171: 0.00 0.00 0.00; O 84: 0.61 -0.75 -0.11; O 123: -1.02 -0.50 2.00; O 83: 1.14 2.05 -0.45; Ga 19: 0.41 -1.69 1.70; In 16: 2.35 0.31 -0.80; O 85: 1.04 1.72 2.17; Ga 50: -0.60 1.15 2.76; O 109: -1.93 2.27 -0.68; O 126: -0.76 0.73 -2.99; O 124: 2.07 -0.99 2.29; In 12: -0.20 2.55 -2.01; O 105: 0.05 -3.26 0.74; Ga 32: -2.73 -1.15 1.54; In 11: -0.12 -1.20 -3.14; O 79: 1.97 -0.78 -2.62; O 130: -2.70 -2.24 0.07; O 137: -0.23 -3.00 -2.04; Ga 33: 1.45 3.31 0.90; Ga 47: 2.43 0.74 2.83; O 102: -3.64 0.38 1.17; Ga 29: -3.54 1.51 -0.31; O 114: -1.76 2.53 2.40; Ga 31: -1.64 -3.42 -0.93; In 2: 1.38 -3.56 -0.88; Ga 46: 4.52 1.19 0.48", "about_this_form": ["A wider search in r²SCAN has since found a lower form at this site and charge.", "Its H is bonded as at charge +1, and metals nearby trap the two further electrons. Except in Ga-rich films with no In, such forms nearly always lie over their site's form at +1 in HSE06, even with the Fermi level at the conduction edge.", "The film doesn't go back once this defect is undone, so its changes include a lasting rearrangement."], "nuclei": [{"nucleus": "²H of atom 171", "is": "a hydroxyl's H", "neighbours_(and_how_many_O_each_metal_has)": "nearest O at 0.969 and 2.30 Å; its O has Ga at 2.05 Å (5 O), In at 2.15 Å (3 O)", "C_Q_MHz": {"r²SCAN": 0.292, "LAK": 0.292, "HSE06": 0.294}, "η": {"r²SCAN": 0.06, "LAK": 0.06, "HSE06": 0.05}}, {"nucleus": "¹⁷O of atom 84", "is": "a hydroxyl's O", "neighbours_(and_how_many_O_each_metal_has)": "Ga at 2.05 Å (5 O), In at 2.15 Å (3 O); H at 0.969 Å", "from_the_defect_Å": 0.97, "in_the_perfect_film": "Ga at 1.84 Å (4 O), Zn at 2.00 Å (4 O), In at 2.07 Å (5 O)", "moved_from_there_Å": 3.19, "in_the_perfect_film_in_r²SCAN": {"C_Q_MHz": 4.78, "η": 0.27}, "C_Q_MHz": {"r²SCAN": -6.46, "LAK": -6.74, "HSE06": -6.45}, "η": {"r²SCAN": 0.7, "LAK": 0.6, "HSE06": 0.73}}, {"nucleus": "¹¹⁵In of atom 16", "is": "a metal with a share of the trapped electrons", "neighbours": "O at 2.15, 2.15 and 2.15 Å; nearest metal Ga at 2.67 Å", "from_the_defect_Å": 2.5, "in_the_perfect_film": "O at 2.07, 2.10, 2.17, 2.20 and 2.24 Å; nearest metal Ga at 2.94 Å", "moved_from_there_Å": 1.03, "s_electrons_gained_in_r²SCAN": 0.15, "in_the_perfect_film_in_r²SCAN": {"C_Q_MHz": 286, "η": 0.41}, "C_Q_MHz": {"r²SCAN": -362, "LAK": -371, "HSE06": -383}, "η": {"r²SCAN": 0.94, "LAK": 0.9, "HSE06": 0.93}}, {"nucleus": "⁷¹Ga of atom 46", "is": "a metal with a share of the trapped electrons", "neighbours": "O at 1.84, 1.86 and 1.89 Å; nearest metal In at 2.67 Å", "from_the_defect_Å": 4.7, "in_the_perfect_film": "O at 1.80, 1.83, 1.84 and 1.86 Å; nearest metal Zn at 3.07 Å", "moved_from_there_Å": 0.38, "s_electrons_gained_in_r²SCAN": 0.06, "in_the_perfect_film_in_r²SCAN": {"C_Q_MHz": -12.3, "η": 0.85}, "C_Q_MHz": {"r²SCAN": -8.0, "LAK": -8.6, "HSE06": -8.4}, "η": {"r²SCAN": 0.6, "LAK": 0.66, "HSE06": 0.57}}], "other_atoms_within_4_Å": {"columns": "the atom (and its neighbours), its distance from the defect in Å, C_Q in MHz in the perfect film in r²SCAN, the same here in r²SCAN, LAK and HSE06, and η here in r²SCAN", "rows": ["O 123 (Ga3) 2.30 5.79 6.08 5.69 6.27 0.42", "O 83 (In2Ga) 2.39 6.13 5.73 5.40 5.91 0.54", "Ga 19 (5 O, was 4 O) 2.43 13.3 -9.0 -9.3 -9.3 0.67", "O 85 (Ga3) 2.96 5.52 5.67 5.31 5.87 0.29", "Ga 50 (4 O) 3.05 7.5 -5.0 -5.0 -5.3 0.82", "O 109 (In2Ga) 3.06 5.10 4.81 4.36 5.13 0.63", "O 126 (In2Ga) 3.17 5.10 5.04 4.63 5.30 0.64", "O 124 (Ga2Zn) 3.24 5.49 5.15 4.90 5.26 0.76", "In 12 (6 O) 3.25 -82 -81 -80 -86 0.81", "O 105 (In2Ga) 3.34 -3.92 -2.88 -2.74 3.03 1.00", "Ga 32 (4 O) 3.34 10.7 14.5 14.7 14.9 0.44", "In 11 (5 O) 3.37 152 -162 -161 -169 0.79", "O 79 (In2Ga) 3.37 3.95 5.45 5.03 5.73 0.28", "O 130 (Ga3) 3.51 5.22 5.35 4.97 5.58 0.83", "O 137 (In2Ga) 3.64 5.03 5.45 5.09 5.64 0.23", "Ga 33 (5 O) 3.72 -21.4 -21.6 -21.9 -22.6 0.62", "Ga 47 (4 O) 3.80 19.2 17.1 17.1 17.6 0.90", "O 102 (InGa2) 3.84 4.85 4.72 4.39 4.91 0.27", "Ga 29 (4 O) 3.86 17.2 18.8 18.9 19.6 0.45", "O 114 (In3Ga) 3.91 3.85 3.90 3.67 4.05 0.71", "Ga 31 (4 O) 3.91 17.7 14.6 14.8 15.1 0.95", "In 2 (4 O) 3.92 -345 -256 -252 -274 0.83"]}, "run_times": ["r²SCAN ground state, with core levels and field gradients, in VASP, 2 runs (171 to 172 atoms): 745 to 778 s each on 16 vCPUs (AMD EPYC).", "LAK ground state, with core levels and field gradients, in VASP (172 atoms): 1,079 s on 16 vCPUs (AMD EPYC).", "HSE06 ground state, with core levels and field gradients, in VASP (172 atoms): 2,835 s on 16 vCPUs (AMD EPYC)."]}